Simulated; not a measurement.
{"formula": "Nb4O5", "space_group": "P4_2/nmc", "property": "Bader charges", "method": {"name": "r²SCAN, with Bader's analysis of the density", "program": "our DFT code", "known_error": "In our tests on over 100 crystals, our DFT code's and VASP's mean charges of an element differed by 0.01 e in the median, and by about 0.3 e at most, in perchlorates, where our DFT code's match a calculation with all the electrons."}, "notes": ["A Bader charge is not an oxidation state: in a salt it's usually smaller, and in an alloy it also counts how the atoms share the space.", "Our own script averages the atoms' charges, and gives any maximum of the density on a bond between two like atoms of a non-metal or metalloid to those atoms.", "The remaining notes are on the crystal's structure and ground state.", "r²SCAN can choose the wrong magnetic order, or give one to a crystal that really has none."], "caution": "The crystal's structure or ground state is in some doubt; see the notes after the results.", "structure": {"origin_choice": 2, "cell": {"a": 6.657, "c": 4.818}, "sites": [["Nb", "8g", 0.25, 0.046, 0.0456], ["O", "2a", 0.75, 0.25, 0.75], ["O", "8f", 0.5365, 0.4635, 0.25]], "relaxed_in": "r²SCAN", "starting_structure": "a measured one from the Crystallography Open Database"}, "values": {"mean_charges_e": {"Nb": 1.62, "O": -1.29}, "mean_basin_volumes_Å3": {"Nb": 13.1, "O": 10.9}}, "ground_state": {"method": "r²SCAN", "program": "our DFT code", "energy_above_hull_meV_per_atom": 14, "magnetic_order": "antiferromagnetic"}, "notes_on_the_results": {"notes": ["The remaining notes are on the crystal's structure and ground state.", "In r²SCAN, a gap as narrow as this crystal's is often half the real one, or less."]}, "run_times": {"this_property": ["Our DFT code, r²SCAN single point with Bader charges (36 atoms, 216 k-points, spin-polarised): 41 s on 16 vCPUs (AMD EPYC)."]}}